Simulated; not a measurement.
{"property": "how strain changes a hop's barrier", "host": "zinc-blende InP", "formula": "InP", "defect": "N on a site of P paired with a vacancy of P", "symbol": "N_P–v_P", "method": "Plane-wave PAW DFT, in a supercell of 256 sites with one k-point away from Γ, Gaussian smearing of 0.01 eV and no symmetry, at 0 K and without vibrations, dispersion or spin–orbit coupling. The starts are the lowest form and the highest saddle of the lowest path for long-range travel that a search with elastic bands had found in r²SCAN, without strain and with an older build. That path keeps the vacancy within 5.8 Å of the guest. r²SCAN relaxed the atoms to 0.005 eV/Å without strain, and to 0.01 at each strain of the series. The saddle, to twice those forces, came from a minimum-mode search that tested its curvature and order once but not its ends, and was mostly followed by relaxations across that mode and our own Newton steps along it. HSE06 and PBEsol each moved the atoms again, without strain. Each method has its own lattice and elastic constants, and its cutoff's middle is 570 eV in r²SCAN, 510 eV in HSE06 and 510 eV in PBEsol. Each relaxed cell was searched for lower electronic states. A strained one starts from the unstrained structure and magnetic order, so another form may come lower under strain. Dipoles come from the stress less the perfect supercell's, averaged over the defect's own symmetry. Charged formation energies have Kumagai and Oba's correction, with r²SCAN's static permittivity and its slope in the strain. Their dipoles take the band edge's own slope, in place of the program's estimated offset. A barrier is a plain difference of energies.", "known_error": "This kind missed its check against measurements. The main methods missed five measured migration volumes, all small, by 93% of their mean size on average. Only one was in a host with a gap, germanium, where r²SCAN has the right sign but over twice the size. No saddle's anisotropy was checked. A migration volume can depend on the supercell's size, mostly in oxides and Ge. In r²SCAN a larger supercell changed 13 of 77 migration volumes by over 10% and 0.5 Å³, with a median of 19% among those. Ten of them were among the 32 in oxides, and two among the five in Ge.", "definitions": "Strain and stress are positive in tension. The conventional cell's a lies along x and its b in the plane of x and y, and tensors are listed as xx, yy, zz, yz, xz and xy. The elastic dipole is minus the formation energy's slope in the strain, with the atoms' chemical potentials fixed. The relaxation volume is that energy's slope in the pressure, where 1 Å³ is 6.24 meV/GPa. It's the crystal's change of volume at a fixed number of sites. An atom's listed neighbours are only its nearest, and may leave out bonds that are over about a tenth longer. So these volumes and the series leave out the new site that a vacancy's atom may take elsewhere, which its formation volume and enthalpy would include. A charged defect's values depend on where its electrons go, and have the Fermi level tied to the valence band's top unless they name the conduction band. Where a strain splits either edge, dipoles and slopes take its mean. The barrier is the saddle's energy over the lowest form's, which needn't lie beside it, and leaves out the defect's formation. The migration dipole is the saddle's less the mean over the lowest form's orientations, and a positive migration volume means that pressure raises the barrier. Under biaxial strain the crystal is a film on the named plane with a free face, and under uniaxial stress a bar along the named direction with free sides, both by linear elasticity. Slopes are for the printed orientation under each equivalent plane or direction. The series takes at each sign the one that lowers the energy most, as if the defect could turn, and does so for the form and the saddle separately, so it gives the easiest copy of this hop, which needn't be enough for long-range travel. The barrier's slopes hold only while a strain splits the lowest form's orientations by less than kT.", "notes": ["Another form lay within 0.15 eV of the lowest, and could fall below it under strain.", "This charge needn't be the stable one at a given Fermi level."], "host_crystal": {"space_group": "F-43m", "a_b_c_Å": {"r²SCAN": [5.907, 5.907, 5.907], "HSE06": [5.902, 5.902, 5.902], "PBEsol": [5.878, 5.878, 5.878]}, "volume_per_atom_Å3": {"r²SCAN": 25.76, "HSE06": 25.7, "PBEsol": 25.39}, "bulk_modulus_GPa": {"r²SCAN": 68, "HSE06": 69, "PBEsol": 67}, "elastic_constants_in_r²SCAN_GPa": {"C11": 98, "C12": 53, "C44": 46}, "band_gap_eV": {"r²SCAN": 1.03, "HSE06": 1.36, "PBEsol": 0.57}, "gap_under_pressure_meV_per_GPa": {"r²SCAN": 85.4, "HSE06": 88.6, "PBEsol": 80.3}}, "lowest_form": {"charge": 1, "net_spin_μB": 0, "structure_in_r²SCAN": {"point_group_within_0.04_Å": "1", "in_words": "One N has 4 In at 2.16 to 2.29 Å, and lies on a site of P, which in the perfect crystal has 4 neighbours at a mean 2.56 Å. A site of P, which in the perfect crystal has 4 neighbours at a mean 2.56 Å, is empty, with 2 In at 2.13 to 2.16 Å, 1 In at 2.80 Å and 1 In at 3.10 Å from its middle. The host's other largest moves are In by 0.62 Å, In by 0.47 Å, In by 0.45 Å and In by 0.31 Å.", "nearest_atoms_Å": ["N -1.51 -1.51 0.01", "In 2.88 0.37 -1.17", "In -0.40 -0.41 1.50", "In 2.90 2.70 1.13", "In -2.79 -0.17 -1.28", "In -0.14 -2.75 -1.31", "In -2.84 -2.84 1.30", "In -0.08 3.14 -1.63"]}, "Bader_charges_and_volumes_in_r²SCAN": "N -1.45 e and 17.9 Å³; the perfect host's In +0.97 e and 21.6 Å³; the perfect host's P -0.97 e and 30.0 Å³", "elastic_dipole_eV": {"r²SCAN": [-11.6, -13.6, -16.2, -3.8, -0.5, 2.3], "HSE06": [-11.4, -13.7, -16.3, -4.1, -0.5, 2.3], "PBEsol": [-12.7, -13.9, -16.3, -2.9, -1.0, 2.7]}, "relaxation_volume_Å3": {"r²SCAN": -32.4, "HSE06": -31.9, "PBEsol": -34.4}, "relaxation_volume_with_the_Fermi_level_at_the_conduction_band_Å3": {"r²SCAN": -18.7, "HSE06": -17.7, "PBEsol": -21.5}}, "saddle": {"charge": 1, "net_spin_μB": 0, "structure_in_r²SCAN": {"point_group_within_0.04_Å": "1", "in_words": "One N has 3 In at 2.18 to 2.24 Å and 1 P at 2.40 Å, and lies 1.13 Å from a site of P, which in the perfect crystal has 4 neighbours at a mean 2.56 Å. A site of P, which in the perfect crystal has 4 neighbours at a mean 2.56 Å, is empty, with 1 In at 1.94 Å, 1 In at 2.19 Å, 1 In at 3.00 Å and 1 In at 3.33 Å from its middle. The host's other largest moves are In by 0.95 Å, P by 0.89 Å, In by 0.70 Å and In by 0.44 Å.", "nearest_atoms_Å": ["N -1.11 -1.29 -0.39", "In 2.45 0.30 -0.60", "In -0.99 -0.90 1.75", "In 2.52 2.49 1.55", "In -0.43 -3.27 -1.02", "In -3.01 -0.31 -1.08", "P 0.71 -1.17 -1.94", "In -0.59 3.06 -1.34"]}, "Bader_charges_and_volumes_in_r²SCAN": "N -1.23 e and 17.2 Å³", "elastic_dipole_eV": {"r²SCAN": [-10.4, -7.8, -10.5, -7.4, 0.5, 1.8], "HSE06": [-9.6, -7.4, -10.0, -7.5, 0.3, 1.6], "PBEsol": [-12.1, -9.2, -12.5, -6.9, 1.2, 2.4]}, "relaxation_volume_Å3": {"r²SCAN": -22.4, "HSE06": -20.8, "PBEsol": -27.0}, "relaxation_volume_with_the_Fermi_level_at_the_conduction_band_Å3": {"r²SCAN": -8.7, "HSE06": -6.6, "PBEsol": -14.2}}, "hop": {"largest_moves_between_its_ends": "N by (0.9, 0.6, -1.0) Å, P by (-0.6, 0.7, 0.8) Å and In by (-0.6, 0.5, -0.5) Å", "barrier_eV": {"r²SCAN": 2.53, "HSE06": 2.64, "PBEsol": 2.25}, "migration_dipole_eV": {"r²SCAN": [3.4, 6.0, 3.4, -7.4, 0.5, 1.8], "HSE06": [4.2, 6.4, 3.8, -7.5, 0.3, 1.6], "PBEsol": [2.2, 5.2, 1.8, -6.9, 1.2, 2.4]}, "migration_volume_Å3": {"r²SCAN": 10.0, "HSE06": 11.2, "PBEsol": 7.3}, "slopes_of_the_barrier": {"meV_per_%_of_biaxial_strain": {"(0 0 1)": {"r²SCAN": -57, "HSE06": -65, "PBEsol": -53}, "(0 1 0)": {"r²SCAN": -3, "HSE06": -12, "PBEsol": 17}, "(1 0 0)": {"r²SCAN": -56, "HSE06": -58, "PBEsol": -46}}, "meV_per_%_of_strain_under_uniaxial_stress": {"[1 1 0]": {"r²SCAN": -46, "HSE06": -48, "PBEsol": -50}, "[1 -1 0]": {"r²SCAN": -11, "HSE06": -16, "PBEsol": -2}, "[1 0 -1]": {"r²SCAN": 4, "HSE06": -2, "PBEsol": 20}, "[0 1 1]": {"r²SCAN": 47, "HSE06": 47, "PBEsol": 47}, "[0 1 -1]": {"r²SCAN": -103, "HSE06": -104, "PBEsol": -93}, "[1 0 1]": {"r²SCAN": -6, "HSE06": -9, "PBEsol": -3}}}, "classical_rates_with_an_assumed_prefactor_of_1e13_per_s": {"at_400_°C": {"log10_of_hops_per_s": {"r²SCAN": -5.9, "HSE06": -6.8, "PBEsol": -3.8}, "factor_at_1_GPa_of_pressure": {"r²SCAN": 0.34, "HSE06": 0.3, "PBEsol": 0.45}, "range_of_the_methods_in_decades": 3.0}}}, "agreement_of_the_methods": "Each of the defect's volumes and slopes has 3 methods. Of the 14 that aren't close to zero, they differ on the sign of 2 (the biaxial slope for the barrier on (0 1 0) and the uniaxial slope for the barrier on [1 0 -1]), and their range is a median 22% of the largest size.", "series_in_r²SCAN": {"hydrostatic_pressure": {"volume_change_%": [-1.5, 0.0, 1.5], "pressure_GPa": [1.06, 0.0, -0.99], "lowest_form": {"mean_distance_from_N_to_its_4_nearest_In_Å": [2.231, 2.243, 2.254], "mean_distance_from_an_empty_site_of_P_to_its_neighbours_Å": [2.484, 2.546, 2.592]}, "saddle": {"mean_distance_from_N_to_its_3_nearest_In_Å": [2.204, 2.203, 2.201], "mean_distance_from_an_empty_site_of_P_to_its_neighbours_Å": [2.569, 2.612, 2.652]}, "barrier_eV": [2.588, 2.53, 2.459]}, "biaxial_strain_on_(0 0 1)_unless_another_is_named": {"strain_%": [-2.0, -1.0, 0.0, 1.0, 2.0], "stress_GPa": [-1.98, -0.96, 0.0, 0.9, 1.75], "volume_change_per_unit_strain": 0.91, "lowest_form": {"plane": ["(1 0 0)", "(1 0 0)", null, "(0 0 1)", "(0 0 1)"], "mean_distance_from_N_to_its_4_nearest_In_Å": [2.227, 2.235, 2.243, 2.248, 2.253], "mean_distance_from_an_empty_site_of_P_to_its_neighbours_Å": [2.518, 2.53, 2.546, 2.584, 2.615]}, "saddle": {"plane": ["(0 1 0)", "(0 1 0)", null, "(0 0 1)", "(0 0 1)"], "mean_distance_from_N_to_its_3_nearest_In_Å": [2.205, 2.206, 2.203, 2.204, 2.206], "mean_distance_from_an_empty_site_of_P_to_its_neighbours_Å": [2.542, 2.58, 2.612, 2.64, 2.666]}, "barrier_eV": [2.591, 2.569, 2.53, 2.521, 2.509]}, "uniaxial_stress_along_[1 1 0]_unless_another_is_named": {"strain_%": [-1.0, 0.0, 1.0], "stress_GPa": [-0.94, 0.0, 0.91], "volume_change_per_unit_strain": 0.45, "lowest_form": {"direction": ["[0 1 1]", null, "[1 1 0]"], "mean_distance_from_N_to_its_4_nearest_In_Å": [2.239, 2.243, 2.243], "mean_distance_from_an_empty_site_of_P_to_its_neighbours_Å": [2.549, 2.546, 2.559]}, "saddle": {"direction": ["[0 1 1]", null, "[0 1 -1]"], "mean_distance_from_N_to_its_3_nearest_In_Å": [2.203, 2.203, 2.203], "mean_distance_from_an_empty_site_of_P_to_its_neighbours_Å": [2.613, 2.612, 2.626]}, "barrier_eV": [2.542, 2.53, 2.473]}}, "run_times": ["r²SCAN relaxation and search for lower states of the perfect supercell, in the DFT code (256 atoms): 238 s on 32 vCPUs (AMD EPYC).", "r²SCAN relaxation and search for lower states, in the DFT code (255 atoms): 488 s on 32 vCPUs (AMD EPYC).", "r²SCAN relaxations and searches for lower states under strain of the perfect supercell, in the DFT code, 7 runs (256 atoms): 348 to 839 s each on 32 vCPUs (AMD EPYC).", "r²SCAN relaxations and searches for lower states under strain, in the DFT code (255 atoms): 3,711 s on 32 vCPUs (Intel Xeon).", "r²SCAN saddle search and search for lower states, in the DFT code (255 atoms): 1,988 s on 32 vCPUs (AMD EPYC).", "r²SCAN saddle searches and searches for lower states under strain, in the DFT code (255 atoms): 6,694 s on 32 vCPUs (AMD EPYC).", "HSE06 relaxation and search for lower states of the perfect supercell, in the DFT code (256 atoms): 87 s on one H200.", "HSE06 relaxation and search for lower states, in the DFT code (255 atoms): 108 s on one H200.", "HSE06 saddle search and search for lower states, in the DFT code (255 atoms): 180 s on one H200.", "PBEsol relaxation and search for lower states of the perfect supercell, in the DFT code (256 atoms): 143 s on 32 vCPUs (AMD EPYC).", "PBEsol relaxation and search for lower states, in the DFT code (255 atoms): 333 s on 32 vCPUs (AMD EPYC).", "PBEsol saddle search and search for lower states, in the DFT code (255 atoms): 446 s on 32 vCPUs (AMD EPYC)."]}